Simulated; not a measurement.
{"formula": "SiC", "space_group": "P6_3mc", "property": "point defect", "of": {"defect": "P on Si's site"}, "method": {"name": "HSE06 supercell at one k-point, with the atoms relaxed from where r²SCAN left them after a search in PBEsol, and corrected for its size, with r²SCAN's changes of energy in a larger supercell of 156 atoms", "program": "VASP 6.6.1, with our DFT code for the band gap and the permittivities, and pydefect 0.10.1 for the correction", "known_error": "Twenty donors' levels were 0.13 eV from measured ones on average, but the eight deeper than 0.1 eV were 0.3 off and the worst 1.2; those tests had no larger supercell and no relaxation in the hybrid."}, "notes": ["Charges from +1 to −3 were calculated, in a supercell of 64 atoms whose images lie 9.6 Å apart. There, at one mean-value k-point, away from Γ, VASP relaxed 18 defect structures with PBEsol, and then, with r²SCAN, the best at each charge that the defect held. A relaxation stops, often at its first step in the second functional, once it is predicted to gain under 4 meV more in the first or 8 meV in the second, and that gain is counted. One that runs out of steps may have up to 50 meV left. The size correction (after Kumagai and Oba) uses a static permittivity of 9.6 to 10.7 by axis.", "A DX centre isn't ruled out, since the search has missed that deep state of charge −1 in other such donors. Only the nearest neighbours are listed, so longer bonds may be left out.", "The remaining notes are on the crystal's structure and ground state.", "The gap in r²SCAN is typically 20 to 30% too narrow, by our tests."], "caution": "Some of these results are doubtful; see the notes after them.", "structure": {"cell": {"a": 3.075, "c": 5.048}, "sites": [["Si", "2b", "1/3", "2/3", 0], ["C", "2b", "1/3", "2/3", 0.3758]], "relaxed_in": "r²SCAN", "starting_structure": "a measured one from the Crystallography Open Database"}, "values": {"host_band_gap_eV": 3.16, "stable_charges": [1, 0], "further_charges_may_be_stable": true, "transition_levels": [{"charges": "+1/0", "above_valence_band_eV": 3.11, "below_conduction_band_eV": 0.05, "kind": "shallow donor"}]}, "measured": ["Measured on SiC (6H, P63mc): defect level below the conduction band 0.135 eV (for P, donor).", "Measured on SiC (4H, P63mc): defect level below the conduction band 120 meV (for P, donor, cubic site).", "Measured on SiC (6H, P63mc): defect level below the conduction band 110 meV (for P, donor, quasicubic (k1, k2) sites unresolved, P-implanted and annealed layer, electrical measurements).", "Measured on SiC (6H, P63mc): defect level below the conduction band 80 meV (for P, donor, hexagonal site).", "Measured on SiC (6H, P63mc): defect level below the conduction band 0.085 eV (for P, donor, shallower of two levels)."], "ground_state": {"method": "r²SCAN", "program": "our DFT code", "energy_above_hull_meV_per_atom": 0, "magnetic_order": "none"}, "notes_on_the_results": {"notes": ["VASP then relaxed the perfect cell and five of the defect's structures in HSE06, on the same lattice. The perfect cell's atoms hardly moved. The valence-band top is the perfect cell's highest level, moved by r²SCAN's step from its k-point to the true top, and the gap of 3.2 eV is HSE06's by our DFT code.", "With r²SCAN, VASP also relaxed the states that are stable or nearly so in a larger supercell, of 156 atoms whose images lie 12.2 Å apart, and corrected them likewise. That changed their energies by −0.01 eV at +1. HSE06 wasn't run in that cell, and its energies at those charges are given the same changes.", "As the Fermi level rises through the gap, the defect's charge goes from +1 to 0. (+1/0) is shallow: no deeper state of its electron was found, and a hydrogen-like model with a calculated band mass of 0.35 free-electron masses binds it by roughly 0.048 eV. No negative state was found to be stable in the gap (though the crossing (+1/−1) lies only 0.40 eV inside the conduction band).", "Counting from the valence-band top, the study from r²SCAN's energies, in the same gap, has (+1/0) shallow, about 0.048 eV from the conduction-band bottom by a hydrogen-like model.", "At a charge of +1, it has 4 C at 1.82 Å, where Si had 4 C at 1.89 Å.", "In HSE06 some of the charge is in a band at a charge of 0, so that state is left out.", "The defect's own relaxation in HSE06 gained 0.00 eV at +1, 0.01 eV at −1, 0.01 eV at −2 and 0.01 eV at −3.", "These further numbers aren't settled. A state at a charge of 0 isn't counted, since some of the charge is in a band. If it is counted, then by HSE06's own states, at +1, 0, −1, −2 and −3, (+1/0) lies 0.32 eV inside the conduction band. The energy of so spread an electron depends on the cell. At its one k-point, the perfect crystal's lowest empty level lies 0.95 eV above the conduction-band bottom, and the electron gains up to 0.20 eV by exchange with itself.", "A shallow level's depth isn't the hybrid's own, since the model takes its mass and permittivity from the study in r²SCAN. HSE06 often makes so wide a gap too narrow, by a few tenths of an eV or, in the widest, by over 2 eV, so levels may lie further from one edge or both than is given, and one just inside the true gap may be missed.", "Another form of this crystal is 4 meV per atom lower, so this one may be unstable to a distortion that this supercell can't hold.", "The remaining notes are on the crystal's structure and ground state.", "Another structure of this formula is level with the crystal within the error of its estimate. The estimate rests on a stored DFT result in VASP's r²SCAN, shifted by a fit to the scale of our DFT code's r²SCAN. Only the shift depends on a structure that a learned potential relaxed."]}, "run_times": {"this_property": ["Our DFT code, r²SCAN single point (4 atoms, 320 k-points): 3 s on 4 vCPUs (AMD EPYC).", "Our DFT code, HSE06 single point with band energies (4 atoms, 320 k-points, bands at 1 k-point): 7 s on 16 vCPUs (AMD EPYC).", "Our DFT code, r²SCAN single point with band energies (4 atoms, 600 k-points, bands at 4 k-points): 3 s on 4 vCPUs (AMD EPYC).", "Our DFT code, r²SCAN DFPT Γ-point phonons, permittivity and Born charges with their ground state (4 atoms, 320 k-points, 320-point k-mesh for the density and further k-points of its own for the field's response): 12 s on 4 vCPUs (AMD EPYC).", "pydefect, finite-size charge corrections, 24 runs: 1 to 2 s each on 4 vCPUs, summing to 47 s.", "Its runs, timed or not, include those on the perfect crystal, and the semilocal search for the defect's structures."]}}